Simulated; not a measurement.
{"formula": "TiSi", "space_group": "Pnma", "property": "relaxed structure and ground state", "method": {"name": "PBE+D3", "program": "dft", "in_general": "The crystal is relaxed with density functional theory in a plane-wave PAW code, using PBE+D3, with spin. That is PBE, a GGA functional, with the D3(BJ) correction for dispersion forces. DFT starts from a learned potential's guess (PET-MAD or PET-OMat) where that lies near the starting structure, and from the starting structure too where the guess goes far. A few collinear magnetic orders are tried wherever a moment survives, and the relaxation keeps the starting symmetry unless such an order lowers it. All this is at 0 K, for perfectly ordered crystals, without zero-point energy, spin–orbit coupling or a Hubbard U."}, "values": {"volume_Å3_per_atom": 14.31, "density_g_per_cm3": 4.41, "formation_energy_eV_per_atom": -0.863, "band_gap_eV": 0.0, "magnetic_order": "none"}, "structure": {"cell": {"a": 6.424, "b": 3.603, "c": 4.945}, "sites": [["Ti", "4c", 0.1755, 0.25, 0.1286], ["Si", "4c", 0.0443, 0.25, 0.646]], "relaxed_in": "PBE+D3", "starting_structure": "a calculated one from the Materials Project", "before_relaxation": {"space_group": "Pnma", "cell": {"a": 6.512, "b": 3.632, "c": 4.993}, "sites": [["Ti", "4c", 0.1757, 0.25, 0.1282], ["Si", "4c", 0.0439, 0.25, 0.6446]]}}, "notes_on_the_results": {"notes": ["Relaxed TiSi: space group Pnma, 8 atoms in the primitive cell, 14.31 Å³ per atom, 4.41 g/cm³", "Neighbours: Ti has 7 Si at 2.53 to 2.73 Å and 8 Ti (2 at 3.15, 4 at 3.21 and 2 at 3.43 Å). Si has 2 Si at 2.38 Å and 7 Ti at 2.53 to 2.73 Å.", "Formation energy: −0.863 eV per atom, from ω-Ti (space group P6/mmm; PBE+D3 puts this form 15 meV per atom lower than hcp Ti) and Si (space group Fd-3m).", "Magnetism: no moments. No lower state came from starting with parallel spins.", "Band gap (PBE+D3): none, as the valence and conduction bands overlap, by at least 0.43 eV. The density of states at the Fermi level, averaged over about 0.1 eV, is 0.26 per eV per atom."]}, "run_times": {"this_calculation": ["PBE+D3 single point, 5 runs (8 atoms): from 7 s (80 k-points, spin-polarised) to 15 s (768 k-points) on 4 vCPUs (Intel Xeon), summing to 49 s.", "PBE+D3 relaxation (8 atoms, 320 k-points, 5 steps): 15 s on 4 vCPUs (Intel Xeon).", "PBE+D3 relaxation (8 atoms, 768 k-points, 4 steps): 8 s on 16 vCPUs (Intel Xeon).", "PBE+D3 single point with band energies, 3 runs (8 atoms, 360 k-points): from 11 s (bands at 15 k-points) to 21 s (bands at 338 k-points) on 4 vCPUs (Intel Xeon), summing to 45 s.", "PBE+D3 single point with band energies (8 atoms, 360 k-points, bands at 1,040 k-points): 40 s on 16 vCPUs (Intel Xeon).", "s-dftd3, D3 dispersion energies at several volumes (8 atoms): 1 s on 4 vCPUs (AMD EPYC).", "Together these used 20 vCPU-minutes."]}}